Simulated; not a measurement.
{"material": "amorphous Al₂O₃ on monolayer WS₂", "family": "amorphous insulators on monolayer channels", "design": {"channel": "WS2", "host": "Al", "guest": null, "share": 0.3, "nitrogen": 0}, "what": "one periodic stack of amorphous Al₂O₃ and monolayer WS₂, with two interfaces", "formula": "Al54W12H8O85S24", "method": "A stack is periodic, with one perfect trigonal prismatic sheet of 12 formula units between the two faces of a film of the insulator. The film was melted and quenched alone by the learned potential PET-MAD, with every mass set to 25 u, and four hydrogens on each face, which extra anions balance (two H₂O in an oxide). Restraints kept it within 21 Å, the anions apart, and each hydrogen on an anion near its face. That potential, with D3's dispersion, laid the sheet on the film and set the stack's height. Then r²SCAN+rVV10 relaxed its atoms for up to about eight steps at Γ, and r²SCAN at one other k-point lined up the sheet and the film's middle by the potentials at their atoms. The insulator's edges are medians over 6 cells of the glass alone, which PET-MAD quenched and r²SCAN relaxed. They are from PBE0 with 1/ε∞ of exact exchange, in one snapshot of PET-MAD's zero-point and 300 K vibrations. The sheet is cut from the 2H crystal, as r²SCAN+rVV10 relaxes that. Its edges are the free sheet's in HSE06, each moved as spin–orbit coupling moves r²SCAN's. The code is our DFT code, but for the crystal, the spin–orbit shifts and the glass's ε∞, which are VASP's.", "check_against_measurements": {"summary": "This method failed its check, against 20 barriers for holes by photoemission on MoS₂ and WS₂ of one or more layers. A change of insulator was 1.31 eV off (root mean square), where 0.5 was allowed and predicting no change gives 1.28. The values were 1.0 eV off, and the worst, one each of TiO₂ and ZnO, 2.5 eV. Three changes of channel on silica were 0.95 eV off, against 0.57. Six conduction edges by internal photoemission were from 0.4 eV too low to 1.4 eV too high. These figures are from before hydrogen was tethered to the anions in the melt. The channel's gap, which the barrier for electrons subtracts, is unchecked, as are the density, the permittivity and the bonds.", "properties": {}}, "caveats": ["The barriers rest on the dipoles of the film's faces, which the potential and the assumed amount of hydrogen set, and the standard errors leave that out. The potential feels no long-range field, and nothing keeps a film unpolarised. So a stack's barriers are for the film's middle, between faces whose own can differ by 2 eV. An insulator that is grown on a sheet may meet it quite differently, and its screening of the sheet's gap isn't included.", "A stack has a gap if r²SCAN gives it over 0.3 eV at its one k-point. The others are averaged in, and the mean is unsound if they are the majority.", "By our own rule, a cell is partly crystallised if its cations' strongest Bragg peak is over half a perfect crystal's. Glassy ones have 0.15 to 0.4 of it, and some lie between.", "The hybrid's gaps of these glasses can miss those of real films by about 2 eV either way. Silica's is 9.9 eV against a measured 8.9 (Afanas'ev and Stesmans, 2000).", "The quick quench leaves defects in some films, such as molecules of water, or silicon with under four anions."], "against_photoemission": "In this design's mean, the barrier for holes is 0.54 eV above one group's measured value.", "this_stack": {"electron_barrier_ev": 1.278, "hole_barrier_ev": 3.882, "r2scan_gap_at_one_k_point_ev": 2.454}, "mean_of_all_stacks": {"electron_barrier_ev": 1.828, "hole_barrier_ev": 3.332, "percent_with_a_gap": 100.0}, "partly_crystallised": false, "strongest_bragg_peak_of_the_cations": 0.22, "closest_pair_across_without_hydrogen": {"atoms": "S–O", "angstrom": 2.97}, "hydrogens_on_no_anion": 0, "quench_ps": 14.4, "structure_from_learned_potential": {"lattice_angstrom": [[10.97, 0.0, 0.0], [-5.485, 9.5, 0.0], [0.0, 0.0, 25.999]], "sites_fractional": [["W", 0.1482, 0.6713, 0.0577], ["S", 0.8151, 0.3386, 0.9979], ["S", 0.8142, 0.3383, 0.1183], ["W", 0.3151, 0.0048, 0.0575], ["S", 0.982, 0.6719, 0.9977], ["S", 0.9821, 0.672, 0.118], ["W", 0.1483, 0.1717, 0.0574], ["S", 0.8161, 0.8393, 0.9979], ["S", 0.8152, 0.8378, 0.1182], ["W", 0.3147, 0.5056, 0.0567], ["S", 0.9798, 0.1716, 0.9988], ["S", 0.9827, 0.1721, 0.1181], ["W", 0.4819, 0.838, 0.0577], ["S", 0.147, 0.5046, 0.9973], ["S", 0.1493, 0.5054, 0.1178], ["W", 0.4815, 0.3388, 0.0571], ["S", 0.1487, 0.0047, 0.9976], ["S", 0.1498, 0.0068, 0.1176], ["W", 0.6487, 0.6716, 0.0576], ["S", 0.3143, 0.3376, 0.9967], ["S", 0.3142, 0.3397, 0.1161], ["W", 0.8143, 0.0043, 0.0585], ["S", 0.483, 0.6724, 0.9971], ["S", 0.4814, 0.6708, 0.1175], ["W", 0.6485, 0.1714, 0.0577], ["S", 0.3151, 0.8382, 0.9976], ["S", 0.3152, 0.8389, 0.1177], ["W", 0.8152, 0.5052, 0.0579], ["S", 0.4817, 0.1716, 0.9973], ["S", 0.4813, 0.1721, 0.1169], ["W", 0.9823, 0.8386, 0.058], ["S", 0.649, 0.5053, 0.9973], ["S", 0.6469, 0.504, 0.1175], ["W", 0.9813, 0.339, 0.0582], ["S", 0.6491, 0.0049, 0.9979], ["S", 0.6475, 0.0048, 0.1182], ["O", 0.1867, 0.3988, 0.4946], ["Al", 0.72, 0.1936, 0.6965], ["O", 0.2492, 0.2457, 0.6172], ["O", 0.1296, 0.4605, 0.5882], ["Al", 0.6939, 0.5705, 0.5817], ["O", 0.1404, 0.1249, 0.3384], ["Al", 0.5246, 0.3768, 0.742], ["O", 0.199, 0.0012, 0.6778], ["O", 0.3772, 0.9939, 0.2887], ["O", 0.0423, 0.509, 0.6717], ["O", 0.2929, 0.2059, 0.5096], ["O", 0.2937, 0.3208, 0.4052], ["O", 0.2137, 0.6619, 0.8379], ["Al", 0.0943, 0.244, 0.3747], ["Al", 0.4997, 0.1615, 0.3092], ["Al", 0.9848, 0.0004, 0.7636], ["O", 0.0215, 0.927, 0.4962], ["Al", 0.7734, 0.6845, 0.7135], ["Al", 0.3855, 0.7061, 0.8135], ["O", 0.4136, 0.7195, 0.7448], ["O", 0.4473, 0.2939, 0.3085], ["O", 0.7992, 0.6396, 0.3435], ["Al", 0.5514, 0.8349, 0.7019], ["O", 0.1548, 0.4838, 0.7568], ["O", 0.7675, 0.0693, 0.2661], ["O", 0.8982, 0.815, 0.7619], ["O", 0.0702, 0.7892, 0.8455], ["O", 0.1625, 0.4078, 0.3447], ["O", 0.796, 0.6048, 0.5218], ["Al", 0.4719, 0.4124, 0.258], ["Al", 0.0747, 0.2164, 0.8475], ["Al", 0.7494, 0.9386, 0.3048], ["Al", 0.3176, 0.5309, 0.7185], ["Al", 0.8867, 0.749, 0.4755], ["Al", 0.2125, 0.182, 0.6818], ["O", 0.0564, 0.1452, 0.4367], ["O", 0.179, 0.3487, 0.6862], ["O", 0.0197, 0.5594, 0.3651], ["Al", 0.2128, 0.0116, 0.5121], ["Al", 0.7381, 0.1345, 0.3832], ["O", 0.8832, 0.8878, 0.294], ["Al", 0.7427, 0.6991, 0.2943], ["O", 0.5605, 0.3765, 0.5833], ["O", 0.0263, 0.0877, 0.7039], ["O", 0.7597, 0.6501, 0.6437], ["O", 0.621, 0.1094, 0.4367], ["Al", 0.0276, 0.5461, 0.6024], ["O", 0.9054, 0.62, 0.7183], ["Al", 0.4072, 0.4458, 0.8149], ["O", 0.493, 0.8874, 0.8287], ["O", 0.9793, 0.7058, 0.4312], ["O", 0.4212, 0.5902, 0.8439], ["O", 0.2414, 0.2849, 0.8211], ["Al", 0.1881, 0.5429, 0.5199], ["O", 0.1544, 0.7827, 0.7438], ["O", 0.7169, 0.2757, 0.5297], ["O", 0.9337, 0.539, 0.8028], ["Al", 0.8007, 0.454, 0.752], ["O", 0.0673, 0.1081, 0.8953], ["Al", 0.0325, 0.5704, 0.4334], ["O", 0.6155, 0.2344, 0.2487], ["Al", 0.544, 0.042, 0.7886], ["O", 0.3486, 0.7026, 0.5464], ["O", 0.6295, 0.7016, 0.5789], ["O", 0.3396, 0.9675, 0.4838], ["Al", 0.3497, 0.7157, 0.4038], ["Al", 0.0274, 0.3626, 0.7054], ["Al", 0.4338, 0.034, 0.4236], ["O", 0.7618, 0.9819, 0.6154], ["Al", 0.8539, 0.2135, 0.8062], ["O", 0.6372, 0.1581, 0.6325], ["O", 0.3147, 0.7042, 0.3278], ["O", 0.3985, 0.5087, 0.2751], ["O", 0.1521, 0.0281, 0.7828], ["Al", 0.7608, 0.2207, 0.2742], ["O", 0.0777, 0.7297, 0.6291], ["O", 0.424, 0.3018, 0.2049], ["O", 0.1043, 0.8327, 0.3282], ["O", 0.6188, 0.7585, 0.2963], ["O", 0.6838, 0.534, 0.754], ["Al", 0.0676, 0.6705, 0.6913], ["O", 0.4093, 0.1406, 0.3823], ["O", 0.0427, 0.58, 0.5336], ["O", 0.005, 0.3359, 0.844], ["O", 0.4301, 0.4812, 0.7475], ["O", 0.6118, 0.0173, 0.727], ["Al", 0.6104, 0.9954, 0.6048], ["O", 0.5005, 0.8369, 0.6366], ["O", 0.3904, 0.0512, 0.7796], ["Al", 0.218, 0.2814, 0.4655], ["O", 0.9114, 0.3802, 0.2779], ["O", 0.6648, 0.5464, 0.2511], ["O", 0.346, 0.8756, 0.3908], ["Al", 0.243, 0.4153, 0.6199], ["O", 0.223, 0.9793, 0.5745], ["Al", 0.6975, 0.1245, 0.4983], ["Al", 0.3197, 0.1814, 0.7949], ["O", 0.3533, 0.2294, 0.7252], ["O", 0.8895, 0.2113, 0.6699], ["O", 0.9189, 0.2383, 0.3714], ["Al", 0.4496, 0.6628, 0.5928], ["O", 0.87, 0.3133, 0.7486], ["Al", 0.3761, 0.3145, 0.5657], ["Al", 0.4141, 0.8567, 0.5079], ["O", 0.8873, 0.4261, 0.4575], ["Al", 0.9191, 0.0081, 0.4701], ["Al", 0.9915, 0.724, 0.7854], ["O", 0.8197, 0.0728, 0.4954], ["Al", 0.9178, 0.0703, 0.6505], ["Al", 0.2821, 0.8493, 0.3263], ["Al", 0.6284, 0.8134, 0.4181], ["O", 0.6864, 0.1555, 0.8243], ["Al", 0.965, 0.6864, 0.3612], ["O", 0.698, 0.8035, 0.696], ["O", 0.784, 0.8246, 0.4497], ["Al", 0.4334, 0.6411, 0.3164], ["Al", 0.0731, 0.5023, 0.8127], ["O", 0.6602, 0.1825, 0.3349], ["Al", 0.2402, 0.9664, 0.739], ["O", 0.8336, 0.4612, 0.5961], ["O", 0.3675, 0.578, 0.6534], ["Al", 0.8563, 0.4662, 0.5182], ["O", 0.1568, 0.0115, 0.2398], ["Al", 0.0099, 0.4104, 0.3326], ["O", 0.9347, 0.105, 0.8006], ["Al", 0.6728, 0.3011, 0.5914], ["O", 0.2105, 0.6324, 0.4512], ["O", 0.3819, 0.477, 0.5706], ["O", 0.484, 0.6704, 0.3848], ["Al", 0.7549, 0.8112, 0.6264], ["O", 0.4844, 0.3328, 0.811], ["Al", 0.1041, 0.904, 0.6219], ["O", 0.9486, 0.926, 0.6241], ["O", 0.6508, 0.3072, 0.7202], ["Al", 0.3244, 0.2278, 0.3591], ["Al", 0.0723, 0.9699, 0.2988], ["O", 0.4954, 0.8226, 0.4556], ["O", 0.7138, 0.9591, 0.3731], ["O", 0.5615, 0.9943, 0.5413], ["H", 0.5703, 0.2301, 0.2164], ["H", 0.3336, 0.2174, 0.2097], ["H", 0.2395, 0.001, 0.2422], ["H", 0.7197, 0.4992, 0.2515], ["H", 0.1789, 0.7299, 0.8463], ["H", 0.5438, 0.9159, 0.8608], ["H", 0.0035, 0.078, 0.9239], ["H", 0.0941, 0.8816, 0.8573]]}, "structure_after_r2scan": {"lattice_angstrom": [[10.97, 0.0, 0.0], [-5.485, 9.5, 0.0], [0.0, 0.0, 25.999]], "sites_fractional": [["W", 0.1028, 0.65, 0.0494], ["S", 0.7697, 0.317, 0.9889], ["S", 0.7688, 0.3169, 0.1098], ["W", 0.2697, 0.9829, 0.0496], ["S", 0.9364, 0.6505, 0.9891], ["S", 0.9359, 0.6495, 0.1099], ["W", 0.1028, 0.1499, 0.0494], ["S", 0.7704, 0.8175, 0.9891], ["S", 0.7691, 0.8164, 0.1099], ["W", 0.2694, 0.4832, 0.0492], ["S", 0.9352, 0.1506, 0.9898], ["S", 0.9362, 0.1503, 0.11], ["W", 0.4361, 0.8164, 0.0494], ["S", 0.1025, 0.4833, 0.989], ["S", 0.1032, 0.4836, 0.1098], ["W", 0.4361, 0.317, 0.0492], ["S", 0.1034, 0.9821, 0.9899], ["S", 0.1032, 0.9836, 0.1101], ["W", 0.6029, 0.6501, 0.0491], ["S", 0.2689, 0.3164, 0.9887], ["S", 0.2694, 0.3167, 0.1094], ["W", 0.7691, 0.9833, 0.0497], ["S", 0.4361, 0.6501, 0.9889], ["S", 0.4362, 0.6496, 0.1097], ["W", 0.6029, 0.15, 0.0491], ["S", 0.2696, 0.8166, 0.989], ["S", 0.2696, 0.8163, 0.11], ["W", 0.7693, 0.4836, 0.0491], ["S", 0.4357, 0.1496, 0.9889], ["S", 0.4365, 0.1503, 0.1094], ["W", 0.9364, 0.8166, 0.0498], ["S", 0.6027, 0.4836, 0.9887], ["S", 0.6027, 0.4836, 0.1093], ["W", 0.9359, 0.3172, 0.0497], ["S", 0.6027, 0.983, 0.9889], ["S", 0.6024, 0.9835, 0.1098], ["O", 0.1974, 0.4025, 0.4975], ["Al", 0.7321, 0.1997, 0.699], ["O", 0.2621, 0.2519, 0.6197], ["O", 0.1422, 0.4672, 0.5912], ["Al", 0.708, 0.5766, 0.5844], ["O", 0.151, 0.1295, 0.3402], ["Al", 0.5361, 0.3828, 0.7443], ["O", 0.2117, 0.0062, 0.6795], ["O", 0.3847, 0.9967, 0.2908], ["O", 0.0524, 0.5139, 0.6742], ["O", 0.3039, 0.2119, 0.5117], ["O", 0.3046, 0.3266, 0.4067], ["O", 0.2265, 0.6662, 0.8407], ["Al", 0.1039, 0.2487, 0.376], ["Al", 0.5078, 0.1645, 0.3104], ["Al", 0.9964, 0.0063, 0.7647], ["O", 0.0329, 0.9331, 0.4981], ["Al", 0.7862, 0.6909, 0.7157], ["Al", 0.3999, 0.7128, 0.817], ["O", 0.4279, 0.7264, 0.7482], ["O", 0.4549, 0.2963, 0.3084], ["O", 0.8077, 0.6439, 0.3471], ["Al", 0.5644, 0.8411, 0.7047], ["O", 0.1665, 0.4891, 0.7596], ["O", 0.7776, 0.0744, 0.2685], ["O", 0.9106, 0.821, 0.7643], ["O", 0.0866, 0.7978, 0.8474], ["O", 0.1711, 0.4115, 0.3457], ["O", 0.8081, 0.6113, 0.524], ["Al", 0.4844, 0.4188, 0.2585], ["Al", 0.0843, 0.2193, 0.8481], ["Al", 0.7605, 0.9438, 0.3069], ["Al", 0.3295, 0.5364, 0.7214], ["Al", 0.898, 0.7549, 0.4775], ["Al", 0.2252, 0.1867, 0.6839], ["O", 0.0666, 0.1509, 0.4384], ["O", 0.1913, 0.3551, 0.6888], ["O", 0.0301, 0.5647, 0.3672], ["Al", 0.2247, 0.0178, 0.5138], ["Al", 0.7474, 0.1393, 0.3848], ["O", 0.8934, 0.8921, 0.2969], ["Al", 0.7532, 0.7043, 0.2973], ["O", 0.5722, 0.3828, 0.5859], ["O", 0.0391, 0.0932, 0.7049], ["O", 0.7756, 0.6584, 0.646], ["O", 0.6315, 0.1155, 0.4387], ["Al", 0.0388, 0.5511, 0.6048], ["O", 0.9185, 0.6266, 0.7207], ["Al", 0.4205, 0.4508, 0.8185], ["O", 0.5031, 0.8944, 0.833], ["O", 0.9909, 0.711, 0.4335], ["O", 0.4364, 0.5968, 0.8467], ["O", 0.2548, 0.2895, 0.8254], ["Al", 0.2, 0.548, 0.5222], ["O", 0.1672, 0.789, 0.7459], ["O", 0.7295, 0.2812, 0.5325], ["O", 0.9461, 0.5457, 0.8052], ["Al", 0.8127, 0.461, 0.7544], ["O", 0.0656, 0.0941, 0.8908], ["Al", 0.0433, 0.575, 0.4354], ["O", 0.621, 0.2327, 0.2498], ["Al", 0.5553, 0.0475, 0.7918], ["O", 0.3613, 0.7086, 0.5487], ["O", 0.6413, 0.7069, 0.5821], ["O", 0.3519, 0.9739, 0.4859], ["Al", 0.3611, 0.7218, 0.4059], ["Al", 0.0395, 0.3685, 0.708], ["Al", 0.4443, 0.0399, 0.4251], ["O", 0.7739, 0.9883, 0.6178], ["Al", 0.8647, 0.22, 0.8082], ["O", 0.6499, 0.1639, 0.635], ["O", 0.3261, 0.7098, 0.3296], ["O", 0.4111, 0.5139, 0.2774], ["O", 0.1646, 0.0356, 0.7831], ["Al", 0.7683, 0.2247, 0.2759], ["O", 0.0901, 0.7352, 0.6311], ["O", 0.4452, 0.3181, 0.2029], ["O", 0.1135, 0.8374, 0.3306], ["O", 0.6296, 0.7638, 0.2989], ["O", 0.6953, 0.5401, 0.7559], ["Al", 0.0802, 0.6764, 0.6934], ["O", 0.4192, 0.146, 0.3835], ["O", 0.0537, 0.5837, 0.536], ["O", 0.0166, 0.3404, 0.8461], ["O", 0.44, 0.4854, 0.7509], ["O", 0.624, 0.0229, 0.7302], ["Al", 0.6222, 0.0011, 0.6071], ["O", 0.5125, 0.8441, 0.6397], ["O", 0.4023, 0.0571, 0.7823], ["Al", 0.2285, 0.2868, 0.4669], ["O", 0.9183, 0.3843, 0.2803], ["O", 0.6777, 0.5531, 0.2537], ["O", 0.3552, 0.8804, 0.393], ["Al", 0.2555, 0.4215, 0.6226], ["O", 0.235, 0.9857, 0.5762], ["Al", 0.7089, 0.1306, 0.5002], ["Al", 0.3326, 0.1863, 0.7975], ["O", 0.366, 0.2352, 0.7273], ["O", 0.9014, 0.217, 0.6727], ["O", 0.9281, 0.2433, 0.3735], ["Al", 0.4621, 0.6687, 0.5954], ["O", 0.8819, 0.321, 0.751], ["Al", 0.3873, 0.3206, 0.5677], ["Al", 0.4262, 0.8627, 0.51], ["O", 0.8978, 0.4313, 0.4595], ["Al", 0.93, 0.014, 0.4721], ["Al", 0.0055, 0.7317, 0.7878], ["O", 0.8316, 0.0792, 0.498], ["Al", 0.9321, 0.0788, 0.6515], ["Al", 0.2907, 0.8525, 0.3285], ["Al", 0.639, 0.8182, 0.4201], ["O", 0.698, 0.1639, 0.8266], ["Al", 0.9746, 0.6912, 0.3636], ["O", 0.7095, 0.8082, 0.6982], ["O", 0.795, 0.8308, 0.4518], ["Al", 0.4442, 0.6459, 0.3185], ["Al", 0.0846, 0.5081, 0.8155], ["O", 0.6679, 0.1856, 0.3366], ["Al", 0.2538, 0.9728, 0.7407], ["O", 0.8445, 0.4683, 0.5985], ["O", 0.3808, 0.5841, 0.6564], ["Al", 0.8673, 0.4712, 0.5203], ["O", 0.1633, 0.0132, 0.241], ["Al", 0.0181, 0.4141, 0.3345], ["O", 0.9459, 0.1134, 0.7999], ["Al", 0.6845, 0.307, 0.5941], ["O", 0.2212, 0.6364, 0.4535], ["O", 0.3938, 0.4831, 0.5733], ["O", 0.4941, 0.6751, 0.3871], ["Al", 0.7683, 0.8183, 0.6286], ["O", 0.4972, 0.338, 0.813], ["Al", 0.1163, 0.9095, 0.6236], ["O", 0.962, 0.9336, 0.6254], ["O", 0.6634, 0.314, 0.7224], ["Al", 0.3353, 0.2341, 0.3602], ["Al", 0.0826, 0.9742, 0.3005], ["O", 0.5068, 0.8291, 0.4576], ["O", 0.7234, 0.964, 0.3753], ["O", 0.5735, 0.0, 0.5436], ["H", 0.5777, 0.2425, 0.2188], ["H", 0.3535, 0.2345, 0.2048], ["H", 0.2487, 0.0077, 0.2435], ["H", 0.7342, 0.5077, 0.2526], ["H", 0.1948, 0.7354, 0.85], ["H", 0.5466, 0.9238, 0.8664], ["H", 0.9853, 0.0369, 0.9119], ["H", 0.1003, 0.8837, 0.8625]]}, "definitions": "The barrier for holes is the channel's valence edge less the insulator's, and that for electrons is the insulator's conduction edge less the channel's. By our own rule, the glass's valence edge passes over one filled level for every 20 anions, which in oxides usually puts it 0.2 to 0.7 eV under the highest, and with nitrogen can put it further. Its conduction edge passes over up to as many empty levels that are spread over fewer than ten atoms.", "run_times": ["r²SCAN and HSE06 on the channel in our DFT code, 2 runs (3 to 12 atoms): 22 to 28 s each on 16 vCPUs (AMD EPYC, Intel Xeon).", "melt, quench and vibrations of the glass with PET-MAD, 6 runs (125 atoms): 1,840 to 2,189 s each on 4 vCPUs (Intel Xeon).", "r²SCAN relaxation of the glass in our DFT code, 6 runs (125 atoms): 111 to 282 s each on 16 vCPUs (AMD EPYC, Intel Xeon).", "levels of the glass in our DFT code, once with HSE06 and twice with dielectric-dependent PBE0, 6 runs (125 atoms): 141 to 354 s each on 16 vCPUs (AMD EPYC, Intel Xeon).", "melt and quench of the film with PET-MAD, 16 runs (147 atoms): 1,291 to 2,036 s each on 4 vCPUs (AMD EPYC, Intel Xeon).", "relaxation of the sheet on the film with PET-MAD and D3, 16 runs (183 atoms): 324 to 704 s each on 4 vCPUs (AMD EPYC, Intel Xeon).", "r²SCAN+rVV10 relaxation of the stack in our DFT code, 16 runs (183 atoms): 49 to 103 s each on 16 vCPUs (AMD EPYC, Intel Xeon)."]}